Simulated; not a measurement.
{"formula": "CuNiGe2O6", "space_group": "C2/c", "property": "band gap and magnetic moments under pressure", "method": {"name": "r²SCAN+U (U = 2.4 eV on Ni), from cells of slightly less and more volume with the shape and atoms relaxed, at 0 K", "program": "dft", "known_error": "In our tests of r²SCAN on nine mostly stiff crystals without moments, the gap's dE/d ln V was on average 1.0 eV from the measured one and its dE/dP 7 meV per GPa, though a soft crystal's error per GPa can be many times that, and those tests say nothing of a magnet's slopes."}, "notes": ["The remaining notes are on the crystal's structure and ground state.", "r²SCAN binds monovalent Cu in oxides too weakly against divalent Cu and the metal, by about 0.1 eV for each Cu atom in our test against measurement. So it makes Cu₂O unstable against CuO and Cu, though the real one is stable.", "r²SCAN+U can choose the wrong magnetic order, or give one to a crystal that really has none."], "caution": "The crystal's structure or ground state is in some doubt; see the notes after the results.", "values": {"gap_slope_with_pressure_meV_per_GPa": -10.9, "gap_slope_with_log_volume_eV": 1.22, "least_direct_gap_slope_with_log_volume_eV": 1.2, "log_moment_slope_with_log_volume": 0.0, "hydrostatic_bulk_modulus_GPa": 112}, "structure": {"cell": {"a": 9.73, "b": 8.973, "c": 5.149, "beta": 103.64}, "sites": [["Cu", "4e", 0, 0.2335, 0.25], ["Ni", "4e", 0, 0.5902, 0.25], ["Ge", "8f", 0.1989, 0.0934, 0.7735], ["O", "8f", 0.1155, 0.248, 0.6068], ["O", "8f", 0.1168, 0.4128, 0.1344], ["O", "8f", 0.1389, 0.0674, 0.073]], "relaxed_in": "r²SCAN+U (U = 2.4 eV on Ni)", "starting_structure": "a calculated one from the Alexandria database"}, "ground_state": {"method": "r²SCAN+U", "program": "dft", "energy_above_hull_meV_per_atom": 48, "band_gap_eV": 1.15, "magnetic_order": "antiferromagnetic"}, "notes_on_the_results": {"notes": ["With 2% less and more volume (steps of 0.02 in ln V), and the shape and atoms relaxed, in the same magnetic order, the pressure changes by +2.52 and −1.96 GPa, which is a bulk modulus of 112 GPa. Each 1% of volume changes a by 0.41%, b by 0.37% and c by 0.37%, and the angles too.", "The r²SCAN+U gap changes by −28 meV when squeezed and by +21 meV when stretched, so dE/d ln V is 1.22 eV and dE/dP is −10.9 meV per GPa.", "The least direct gap changes by −27 meV when squeezed and by +21 meV when stretched, so its dE/d ln V is 1.20 eV and its dE/dP is −10.7 meV per GPa.", "The integral of the spin density's size, which is 0.30 μB per atom, changes by +0.01% when squeezed and by 0.00% when stretched, so d ln m/d ln V is 0.00.", "The remaining notes are on the crystal's structure and ground state.", "The crystal has moments on Cu, which has no U, and in our tests on such compounds the gap in r²SCAN+U was typically a third of HSE06's."]}, "run_times": {"this_property": ["r²SCAN+U relaxation in a fixed cell, 9 runs (40 atoms, 84 k-points, spin-polarised): from 53 s to 2.9 min (both of those: 5 steps) on 16 vCPUs, summing to 17 min.", "r²SCAN+U single point with band energies, 3 runs (40 atoms, 84 k-points, bands at 59 k-points, spin-polarised): 86 to 90 s each on 16 vCPUs (Intel Xeon), summing to 4.4 min.", "Together these used 5.7 vCPU-hours."]}}